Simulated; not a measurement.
{"formula": "Mo2IrB2", "space_group": "Pnnm", "property": "plasma frequency and Fermi velocity", "method": {"name": "r²SCAN", "program": "The DFT code and BoltzTraP2 26.3.1", "known_error": "In our tests on 28 metals, its plasma frequencies missed the measured ones by 13% in the median and were mostly too high, most of all in the magnets Fe and FeSn, at 1.7 and 2.6 times the measured."}, "notes": ["BoltzTraP2 interpolated the bands from 7540 irreducible k-points. The sums over the Fermi surface are at 300 K, without spin–orbit coupling. The plasma frequency is Drude's, unscreened. All electrons are taken to have one mean free path λ, which isn't calculated. Correlations that make electrons heavier are left out."], "structure": {"cell": {"a": 7.352, "b": 9.397, "c": 3.239}, "sites": [["Mo", "4g", 0.0717, 0.1381, 0], ["Mo", "4g", 0.3108, 0.8686, 0], ["Ir", "4g", 0.1214, 0.6107, 0], ["B", "4g", 0.376, 0.2619, 0], ["B", "4g", 0.3829, 0.4598, 0]], "relaxed_in": "r²SCAN", "starting_structure": "a measured one from the Crystallography Open Database"}, "values": {"plasma_frequency_eV": 3.41, "rms_fermi_velocity_1e5_m_per_s": 3.25, "resistivity_times_mean_free_path_1e-16_ohm_m2": 15.1, "lowest_plasma_frequency_eV": 2.8, "highest_plasma_frequency_eV": 4.1, "resistivity_times_mean_free_path_along_best_axis_1e-16_ohm_m2": 11.5, "resistivity_times_mean_free_path_along_worst_axis_1e-16_ohm_m2": 18.9}, "ground_state": {"method": "r²SCAN", "program": "dft", "energy_above_hull_meV_per_atom": 43, "magnetic_order": "none"}, "notes_on_the_results": {"notes": ["The plasma frequency is 4.10 eV along b, 3.20 along c and 2.80 along a, with a root mean square of 3.41. On their own k-mesh, these sums have 0.47 states per eV and atom at the Fermi level.", "The resistivity times λ is 11.5 × 10⁻¹⁶ Ω m² along b, 16.9 along c and 18.9 along a, with a harmonic mean of 15.1."]}, "run_times": {"this_property": ["r²SCAN single point with band energies, 21 runs (20 atoms, 192 k-points): from 14 s (bands at 72 k-points) to 57 s (bands at 942 k-points) on 16 vCPUs (AMD EPYC), summing to 13 min.", "BoltzTraP2, band interpolation and Boltzmann transport, 5 runs (20 atoms, 12 bands): from 3 s (72 irreducible k-points) to 49 s (2,772 irreducible k-points) on 4 vCPUs (AMD EPYC), summing to 71 s.", "BoltzTraP2, band interpolation and Boltzmann transport (20 atoms, 12 bands, 7,540 irreducible k-points): 3.0 min on 32 vCPUs (Intel Xeon).", "Together these used 5.1 vCPU-hours."]}}